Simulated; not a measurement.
{"formula": "FrCr(SeO4)2", "space_group": "R-3", "property": "magnetic ground state among collinear orders", "method": {"name": "r²SCAN+U (U = 1 eV on Cr)", "program": "dft", "known_error": "On oxides and halides with a U in our tests, it told rightly whether a magnet has a net moment or is an antiferromagnet in 158 of 184, missed measured ordered moments by 0.3 μB on average, and gave an order to 10 of 11 that really have none."}, "notes": ["The moments are spins alone, and a site's is that within a sphere whose radius is about 0.4 of its atom's shortest bond.", "The values with spin–orbit coupling rest on a further run, with no atom moved and the spins started along c. All the others leave it out.", "Nearly all the compounds of Fr from which the hull is built are copies of like elements' compounds, so a missing competing phase is likelier than usual.", "In our tests on oxides, the gap in r²SCAN with a U missed measured ones by 0.5 eV on average, and was about as often too wide as too narrow."], "caution": "Some of these results are doubtful; see the notes after them.", "structure": {"cell": {"a": 4.986, "c": 28.045}, "sites": [["Fr", "3a", 0, 0, 0], ["Cr", "3b", 0, 0, 0.5], ["Se", "6c", 0, 0, 0.2268], ["O", "6c", 0, 0, 0.2846], ["O", "18f", 0.0034, 0.3674, 0.875]], "relaxed_in": "r²SCAN+U (U = 1 eV on Cr)", "starting_structure": "a guess, made by putting other elements into another crystal's structure, with its cell estimated from like compounds, by learned potentials and a fit to DFT's volumes"}, "values": {"magnetic_order": "ferromagnetic", "kind_of_order_is_decided_in_this_method": false, "net_moment_μB_per_formula_unit": 3.0, "magnetisation_T": 0.17, "site_moments_μB": {"Cr": 2.44}, "with_spin_orbit": {"sizes_of_spin_moments_μB": {"Cr": 2.44}, "net_spin_moment_μB_per_formula_unit": 3.0}, "without_it_on_the_same_k_points": {"sizes_of_spin_moments_μB": {"Cr": 2.44}, "net_spin_moment_μB_per_formula_unit": 3.0}, "list_of_orders": [{"order": "spins opposed in 2/3 of the Cr–Cr pairs at 4.99 Å and 2/3 at 9.78 Å", "energy_meV_per_magnetic_atom": -0.1}, {"order": "spins opposed in 2/3 of the Cr–Cr pairs at 4.99 Å and 1/3 at 9.78 Å", "energy_meV_per_magnetic_atom": -0.1}, {"order": "parallel spins", "energy_meV_per_magnetic_atom": 0}, {"order": "spins opposed in none of the Cr–Cr pairs at 4.99 Å and all at 9.78 Å", "energy_meV_per_magnetic_atom": 0.0}]}, "ground_state": {"method": "r²SCAN+U", "program": "dft", "energy_above_hull_meV_per_atom": 0}, "notes_on_the_results": {"notes": ["By their coarse meshes of k-points, the list's energies can be several meV off.", "The lowest orders that were compared lie within 1 meV per magnetic atom of each other, so in this method the crystal would order only below about 10 K, if at all, unless other pairs of spins couple more strongly.", "The magnetic order is undecided, since the lowest states are too close to rank with confidence. One of them has opposed spins and no net moment, and the values are for another.", "No state is clearly lower than this one, of those found from five collinear starts. The list's distances and energies, per Cr, are from rougher runs with fewer k-points, on the structure relaxed from parallel spins. With the full k-points, and relaxed only where that promised a gain, the best other state lies 0.1 meV per Cr lower. That is so slight that parallel spins are shown by convention. The list leaves out the state without moments, which lies at +3036."]}}